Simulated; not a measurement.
{"formula": "Ba2Ni3CuSi2", "space_group": "P3m1", "property": "relaxed structure and formation energy", "method": {"name": "r²SCAN", "program": "dft", "known_error": "On alloys and other crystals with few anions or none in our tests, it missed measured formation enthalpies by 0.05 eV per atom and volumes by 1.5% on average. Its competing phases and elements may have used any of our builds. Put on one zero, their energies agreed within 0.13 meV per atom in nine of ten, but about one magnetic run in fifty ended in another state."}, "notes": ["A learned potential took the relaxation's first steps, and DFT finished it. No distortion of lower symmetry was looked for, except any that an order of spins or orbitals brings, so the crystal may be unstable against one.", "The hull is built from a list of measured and predicted phases of these elements, in the same method. Most of those were relaxed by a learned potential and then loosely by DFT, which in a few left the potential's cell as it was.", "In our tests the cohesive energies of 22 transition metals missed by 0.4 eV per atom on average, and a compound carries its elements' errors in proportion.", "The states at the Fermi level are averaged over about 0.1 eV.", "A label such as Ba1 counts that element's sites, in the structure's order.", "The formation energy is relative to bcc Ba, ferromagnetic fcc Ni, fcc Cu and diamond Si.", "Our list of phases has no other structure of this formula, so none was compared."], "structure": {"cell": {"a": 4.066, "c": 11.214}, "sites": [["Ba", "1a", 0, 0, 0], ["Ba", "1b", "1/3", "2/3", 0.4925], ["Ni", "1a", 0, 0, 0.274], ["Ni", "1a", 0, 0, 0.7189], ["Ni", "1b", "1/3", "2/3", 0.2139], ["Cu", "1b", "1/3", "2/3", 0.7763], ["Si", "1c", "2/3", "1/3", 0.2446], ["Si", "1c", "2/3", "1/3", 0.7368]], "relaxed_in": "r²SCAN", "before_relaxation": {"source": "a calculated one from the Open Quantum Materials Database", "space_group": "P3m1", "cell": {"a": 4.089, "c": 11.263}, "sites": [["Ba", "1a", 0, 0, 0], ["Ba", "1b", "1/3", "2/3", 0.4903], ["Ni", "1a", 0, 0, 0.2742], ["Ni", "1a", 0, 0, 0.7158], ["Ni", "1b", "1/3", "2/3", 0.2115], ["Cu", "1b", "1/3", "2/3", 0.7769], ["Si", "1c", "2/3", "1/3", 0.2432], ["Si", "1c", "2/3", "1/3", 0.7358]]}}, "values": {"formation_energy_eV_per_atom": -0.401, "energy_above_hull_meV_per_atom": 34, "cohesive_energy_eV_per_atom": 4.31, "band_gap_eV": 0.0, "states_at_fermi_level_per_eV_per_atom": 0.61, "unenhanced_sommerfeld_coefficient_mJ_per_K2_per_mol_of_atoms": 1.43, "density_g_per_cm3": 5.9, "volume_Å3_per_atom": 20.07, "magnetic_order": "none", "dimensions_of_bonding": 3, "is_polar": true, "nearest_neighbours_Å": {"Ni–Si": 2.36, "Cu–Si": 2.39, "Ba–Ni": 3.07}, "neighbours": {"Ba1": "5 Ni (1 at 3.07, 1 at 3.15 and 3 at 3.36 Å), 3 Cu at 3.44 Å and 6 Si (3 at 3.61 and 3 at 3.77 Å)", "Ba2": "7 Ni (1 at 3.12, 3 at 3.39 and 3 at 3.46 Å), 1 Cu at 3.18 Å and 6 Si (3 at 3.61 and 3 at 3.64 Å)", "Ni1 and Ni3": "3 Si at 2.37 Å, 3 Ni at 2.44 Å and 4 Ba at 3.07 to 3.39 Å", "Ni2": "3 Si at 2.36 Å, 3 Cu at 2.43 Å and 4 Ba (1 at 3.15 and 3 at 3.46 Å)", "Cu": "3 Si at 2.39 Å, 3 Ni at 2.43 Å and 4 Ba (1 at 3.18 and 3 at 3.44 Å)", "Si1": "6 Ni at 2.37 Å and 6 Ba (3 at 3.61 and 3 at 3.64 Å)", "Si2": "3 Ni at 2.36 Å, 3 Cu at 2.39 Å and 6 Ba (3 at 3.61 and 3 at 3.77 Å)"}, "lowest_mixture_of_other_formulas": [{"formula": "BaNi2Si", "space_group": "Pmmn", "share_of_atoms": 0.5, "formation_energy_eV_per_atom": -0.467, "structure_is_from": "OQMD"}, {"formula": "BaNiSi", "space_group": "C2/m", "share_of_atoms": 0.375, "formation_energy_eV_per_atom": -0.538, "structure_is_from": "our own calculations"}, {"formula": "Cu", "share_of_atoms": 0.125}], "energy_above_that_mixture_meV_per_atom": 34}, "notes_on_the_results": {"notes": ["No lower state came from starting with parallel or opposed spins."]}, "run_times": {"relaxation_and_ground_state": ["The learned potential PET-OMat, first guess at the structure, which DFT may not use (8 atoms): 10 s on 4 vCPUs (AMD EPYC).", "r²SCAN single point, 10 runs (8 atoms): from 12 s (243 k-points, light settings) to 27 s (243 k-points, spin-polarised, light settings) on 4 vCPUs (AMD EPYC), summing to 3.5 min.", "r²SCAN single point, 2 runs (16 atoms, 144 k-points, spin-polarised, light settings): 31 to 32 s each on 16 vCPUs (AMD EPYC).", "r²SCAN relaxation (8 atoms, 243 k-points, 5 steps): 25 s on 4 vCPUs (AMD EPYC).", "r²SCAN relaxation (8 atoms, 576 k-points, 4 steps): 14 s on 16 vCPUs (AMD EPYC).", "r²SCAN single point with band energies (8 atoms, 400 k-points, bands at 172 k-points): 18 s on 16 vCPUs (AMD EPYC).", "Together these used 41 vCPU-minutes."]}}